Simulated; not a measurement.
{"formula": "C8H6BrN3O", "space_group": "P-1", "property": "Bader charges", "method": {"name": "r²SCAN+rVV10, with Bader's analysis of the density", "program": "our DFT code", "known_error": "In our tests on over 100 crystals, our DFT code's and VASP's mean charges of an element differed by 0.01 e in the median, and by about 0.3 e at most, in perchlorates, where our DFT code's match a calculation with all the electrons."}, "notes": ["Sites are numbered by element in the order of the structure's list, and are given only where an element's atoms differ by 0.05 e or more.", "A Bader charge is not an oxidation state: in a salt it's usually smaller, and in an alloy it also counts how the atoms share the space.", "Our own script averages the atoms' charges, and gives any maximum of the density on a bond between two like atoms of a non-metal or metalloid to those atoms.", "The remaining notes are on the crystal's structure and ground state.", "In a crystal of molecules, the gap in r²SCAN+rVV10 was typically 35 to 45% narrower than by G₀W₀ in our tests."], "values": {"mean_charges_e": {"C": 0.14, "H": 0.1, "O": -1.18, "N": -0.16, "Br": -0.07}, "charges_of_unlike_sites_e": {"C1": 0.01, "C2": 0.03, "C3": -0.04, "C4": -0.03, "C5": -0.03, "C6": 0.3, "C7": -0.02, "C8": -0.03, "C9": 1.02, "C10": -0.04, "C11": -0.14, "C12": 1.02, "C13": -0.11, "C14": 0.03, "C15": 0.02, "C16": 0.32, "H1": 0.08, "H2": 0.08, "H3": 0.12, "H4": 0.12, "H5": 0.08, "H6": 0.1, "H7": 0.09, "H8": 0.1, "H9": 0.07, "H10": 0.11, "H11": 0.12, "H12": 0.09, "N1": -0.39, "N2": -0.16, "N3": -0.16, "N4": -0.37, "N5": 0.06, "N6": 0.06}, "mean_basin_volumes_Å3": {"C": 9.7, "H": 5.8, "O": 17.0, "N": 14.1, "Br": 34.8}}, "structure": {"cell": {"a": 9.044, "b": 10.44, "c": 10.116, "alpha": 92.92, "beta": 107.93, "gamma": 111.14}, "sites": [["C", "2i", 0.0187, 0.4267, 0.2852], ["C", "2i", 0.0202, 0.3133, 0.962], ["C", "2i", 0.0234, 0.9153, 0.146], ["C", "2i", 0.0636, 0.657, 0.3905], ["C", "2i", 0.0882, 0.82, 0.1132], ["C", "2i", 0.1144, 0.8979, 0.512], ["C", "2i", 0.127, 0.561, 0.3565], ["C", "2i", 0.1114, 0.3842, 0.6461], ["C", "2i", 0.1338, 0.0593, 0.2231], ["C", "2i", 0.1523, 0.1252, 0.8971], ["C", "2i", 0.1546, 0.61, 0.752], ["C", "2i", 0.1852, 0.8007, 0.462], ["C", "2i", 0.1935, 0.3503, 1.0042], ["C", "2i", 0.222, 0.5181, 0.7182], ["C", "2i", 0.2617, 0.2576, 0.9722], ["C", "2i", 0.324, 0.1055, 0.2639], ["H", "2i", 0.0063, 0.898, 0.4262], ["H", "2i", 0.0312, 0.6137, 0.0128], ["H", "2i", 0.0674, 0.3515, 0.2603], ["H", "2i", 0.0669, 0.8589, 0.596], ["H", "2i", 0.1649, 0.3135, 0.619], ["H", "2i", 0.2233, 0.8472, 0.1466], ["H", "2i", 0.201, 0.0496, 0.8722], ["H", "2i", 0.2626, 0.5931, 0.386], ["H", "2i", 0.3562, 0.0822, 0.1728], ["H", "2i", 0.3573, 0.5504, 0.7457], ["H", "2i", 0.3679, 0.0468, 0.3432], ["H", "2i", 0.3975, 0.2887, 0.0068], ["O", "2i", 0.0751, 0.1394, 0.2557], ["O", "2i", 0.3358, 0.8413, 0.4811], ["N", "2i", 0.2348, 0.0433, 0.5569], ["N", "2i", 0.3618, 0.0733, 0.6617], ["N", "2i", 0.4047, 0.3013, 0.4244], ["N", "2i", 0.4143, 0.2555, 0.315], ["N", "2i", 0.4106, 0.3591, 0.5253], ["N", "2i", 0.4825, 0.12, 0.7577], ["Br", "2i", 0.3048, 0.7934, 0.8525], ["Br", "2i", 0.3414, 0.5311, 0.1086]], "relaxed_in": "r²SCAN+rVV10", "starting_structure": "a measured one from the Crystallography Open Database"}, "ground_state": {"method": "r²SCAN+rVV10", "program": "our DFT code", "energy_above_hull_meV_per_atom": 409, "magnetic_order": "none"}, "notes_on_the_results": {"notes": ["The remaining notes are on the crystal's structure and ground state.", "Its volume ends 9% smaller and its cell's c ends 6% shorter than in the measured structure from which it began. The calculation leaves out thermal and zero-point expansion."]}, "run_times": {"this_property": ["Our DFT code, r²SCAN+rVV10 single point with Bader charges (76 atoms, 48 k-points): 50 s on 16 vCPUs (Intel Xeon)."]}}